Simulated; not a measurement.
{"formula": "Cu4Au2Ga", "space_group": "Cmmm", "property": "Mössbauer parameters", "of": {"nucleus": "197Au"}, "method": {"name": "r²SCAN", "program": "dft", "known_error": "Those of linear gold(I) were 11 to 38% too small, and those of square-planar gold(III) up to 1.9 mm/s off, most of all where the measured one is near zero."}, "notes": ["Spin–orbit coupling is left out, which can move the gradients at and beside Au. In our tests it moved some heavy elements' by next to nothing, and Bi's in Bi₂Se₃ by over half."], "values": {"sites": {"Au": {"isomer_shift_mm_per_s": null, "quadrupole_splitting_mm_per_s": 1.97, "Vzz_1e21_V_per_m2": 17.7, "asymmetry": 0.55, "Vzz_axis": "along c"}}}, "structure": {"cell": {"a": 6.957, "b": 7.988, "c": 3.605}, "sites": [["Cu", "4e", 0.25, 0.25, 0], ["Cu", "4j", 0, 0.2247, 0.5], ["Au", "4h", 0.297, 0, 0.5], ["Ga", "2a", 0, 0, 0]], "relaxed_in": "r²SCAN", "starting_structure": "a calculated one from the Alexandria database"}, "ground_state": {"method": "r²SCAN", "program": "dft", "energy_above_hull_meV_per_atom": 70, "magnetic_order": "none"}, "notes_on_the_results": {"notes": ["The parameters are for atoms at rest. Velocities are for the γ ray of 77.3 keV. The splitting has the sign of eQVzz, for the ground level's tabulated quadrupole moment Q of +547 mb (Stone, IAEA, INDC(NDS)-0833, 2021).", "At Au the isomer shift comes out as +2.41 mm/s.", "By Löwdin's projections in the DFT code, Au's d orbitals hold 9.70 electrons, and dxy + dx²−y² − (dxz + dyz)/2 − dz² is −0.02, with z along the axis of Vzz. These counts move charge from anions to cations, so they compare only between sites with like neighbours, and to about 0.03 electron. A positive imbalance makes Vzz more positive, but uneven p orbitals, which aren't counted, often outweigh it.", "The isomer shift is against a source in Pt, from the density at the nucleus by a straight line that is fitted to the measured shifts of 12 sites. It misses those by nearly a fifth of their range, so the shift isn't given as a value."]}, "run_times": {"this_property": ["r²SCAN single point with electric field gradients (7 atoms, 4,096 k-points): 76 s on 4 vCPUs (Intel Xeon).", "r²SCAN single point with electric field gradients on a coarser k-mesh as a check (7 atoms, 1,782 k-points): 55 s on 4 vCPUs (Intel Xeon).", "r²SCAN single point (7 atoms, 882 k-points): 32 s on 4 vCPUs (AMD EPYC).", "Together these used 11 vCPU-minutes."]}}